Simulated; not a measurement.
{"formula": "BiSbF8", "space_group": "P2_1/m", "property": "lattice thermal conductivity", "of": {"temperature_K": 600}, "method": {"name": "the phonons' Boltzmann equation with three-phonon, four-phonon and isotope scattering, and wave-like tunnelling between branches, on forces from r²SCAN+rVV10", "program": "The DFT code, phono3py 4.13 and FourPhonon 1.3, with our own scripts for the force constants", "known_error": "In our tests near 300 K, some in PBEsol, crystals that were too anharmonic for this method or had imaginary modes came out at 0.3 to 4 times the measured value."}, "notes": ["The crystal is taken as perfectly ordered, and any mixing of its elements on one kind of site, as in a solid solution, would usually lower the conductivity, and greatly if their masses differ widely.", "An element's sites are numbered in the order in which the structure lists them.", "Wavevectors q are in the reciprocal axes of the conventional cell.", "The vibrations are calculated without spin–orbit coupling, which can shift them with such heavy atoms.", "The remaining notes are on the crystal's structure and ground state.", "Without spin–orbit coupling, the gap in r²SCAN+rVV10 of a compound of Pb, Bi or Po can be far wider than the real one, as it is in PbTe and Bi₂Te₃.", "With spin–orbit coupling a gap in r²SCAN+rVV10 is usually too narrow, so it needn't be nearer the real one than the gap without."], "caution": "Some of these results are doubtful; see the notes after them.", "structure": {"cell": {"a": 6.265, "b": 6.631, "c": 7.128, "beta": 105.08}, "sites": [["Bi", "2e", 0.0764, 0.25, 0.4198], ["Sb", "2e", 0.6901, 0.25, 0.8118], ["F", "2e", 0.446, 0.25, 0.9137], ["F", "2e", 0.506, 0.25, 0.5545], ["F", "2e", 0.8831, 0.25, 0.068], ["F", "2e", 0.9546, 0.25, 0.7208], ["F", "4f", 0.1954, 0.5309, 0.6088], ["F", "4f", 0.2868, 0.0341, 0.1986]], "relaxed_in": "r²SCAN+rVV10", "starting_structure": "a guess, made by putting other elements into another crystal's structure, and relaxing or resizing it with learned potentials"}, "values": {"conductivity_W_per_m_K": null}, "ground_state": {"method": "r²SCAN+rVV10", "program": "dft", "energy_above_hull_meV_per_atom": 0, "magnetic_order": "none"}, "notes_on_the_results": {"notes": ["The conductivity isn't settled, since at 600 K the calculated widths of its phonons are on average 20.4% of their frequencies, counting none as over 100%, and we trust this perturbation theory only up to 8%. Without four-phonon scattering, whose calculated rates are unsure once they are so high, the mean width would be 8.7%. The fitted force constants give no imaginary phonon.", "Much of the heat would pass by tunnelling between modes, which this method overestimates in a crystal of weakly bound layers, chains or molecules. The solution itself came to 0.66 W/(m K), as a mean over directions. That and the figures below may be far off, and count as no values. In our tests, crystals that were too anharmonic mostly came out at 0.4 to 0.9 times their measured conductivities, but CuI at 4 times. The force constants were fitted to the forces in 70 randomly displaced supercells, with Born charges found by perturbation theory with r²SCAN.", "By direction, the solution came to 0.55 W/(m K) along a, 0.84 along b and 0.59 along c. The lowest isn't settled, since much of it is tunnelling between modes, which this method overestimates across weakly bound layers or chains.", "The heat capacity is 2.75 MJ/(m³ K). In displacements as large as classical thermal motion's, the cubic forces are 23% of the harmonic ones. The strongest bonds set that figure, which says little of a loosely held atom. Over all the modes, most of which carry little heat, the phonons' widths are on average 20.4% of their frequencies, and would be 8.7% without four-phonon scattering. Four-phonon collisions make 43% of the scattering of those that carry the heat.", "Half of the heat is carried by phonons below 50 cm⁻¹, and nine tenths below 408, in a spectrum that reaches 707 and whose widest gap runs from 424 to 524. Half is carried by free paths of over 0.55 nm, in modes that hold 3.2% of the heat capacity. Half is carried by phonons that are faster than 1.5 km/s, and half by those that live longer than 0.41 ps. These medians follow whichever modes still carry the heat, so more scattering can raise them.", "By frequency, in steps of 100 cm⁻¹ from zero, the shares of the heat are 63, 10, 10, 8, 1, 4 and 5%. By branch, counted from the lowest at each wavevector, the first 6 carry 13, 20, 14, 7, 3 and 1%, and the other 54 together 42%.", "These are the 8 modes with the largest shares of the heat on this mesh of 343 wavevectors, each with its number of equivalent wavevectors, its frequency, speed and lifetime, and their joint share: branch 3 at q = (0, 0, 1/7), ×2, 24 cm⁻¹, 3.4 km/s, 2.4 ps, 2.3%; branch 2 at q = (0, 1/7, 0), ×2, 14 cm⁻¹, 2.0 km/s, 6.3 ps, 2.3%; branch 3 at q = (1/7, 0, 0), ×2, 24 cm⁻¹, 3.1 km/s, 2.3 ps, 2.1%; branch 2 at q = (0, 1/7, 1/7), ×4, 18 cm⁻¹, 1.8 km/s, 3.7 ps, 1.9%; branch 3 at q = (1/7, 0, −1/7), ×2, 27 cm⁻¹, 2.9 km/s, 2.3 ps, 1.8%; branch 1 at q = (0, 1/7, 0), ×2, 11 cm⁻¹, 1.6 km/s, 8.2 ps, 1.8%; branch 2 at q = (1/7, 0, 0), ×2, 14 cm⁻¹, 1.8 km/s, 5.2 ps, 1.6%; branch 2 at q = (0, 0, 1/7), ×2, 12 cm⁻¹, 1.8 km/s, 5.8 ps, 1.5%. The modes nearest Γ also stand for the longer waves that the mesh misses, so their shares, and those of the lowest frequencies, depend on the mesh. The four-phonon rates are sampled at random, so the lifetime and share of a mode that is scattered mostly that way can be far off.", "It would be 31% higher without four-phonon scattering, the same with one isotope of each element, and the same by relaxation times, which treat every collision as resisting the flow. Tunnelling between modes gives 74% of it, or 0.49 W/(m K), which is left out of the shares of the heat above. Our own correction for the longest sound waves, which phono3py's mesh samples poorly, gives 3% of the conductivity. In grains of 100 nm, whose walls scatter every phonon, it is 0.66 W/(m K), or 100% as much. That includes 0.49 W/(m K) of tunnelling, which was calculated again with the walls' scattering added to the modes' widths. Of the heat in those grains, tunnelling aside, half is carried below 52 cm⁻¹ and nine tenths below 409, and the lowest three branches carry 46%. Tunnelling isn't calculated again for the mean values without four-phonon scattering and with one isotope of each element, but is held at 0.49 W/(m K).", "By the fitted force constants, the lowest optical mode at Γ is 44 cm⁻¹, with 92% of its kinetic energy on F (40% on F6 and 37% on F3); and the lowest mode of the waves that double the cell, at q = (1/2, 0, 0), is 19 cm⁻¹, with 90% of its kinetic energy on F (27% on F6 and 20% on F5). Under 40 cm⁻¹ the fit can be off by tens of cm⁻¹, and can hide a weak instability. A mode can be low because its atoms are heavy, so these shares needn't show which atom is held most loosely.", "At 600 K its phonons are strongly damped. Heat then also shifts their frequencies, which is left out, and can change the value by a third or more.", "Its harmonic spectrum, by frozen waves, leaves it unsettled whether any mode is imaginary. The lowest came out at 6i cm⁻¹ at q = (1/2, 0, 0).", "The remaining notes are on the crystal's structure and ground state.", "The crystal's relaxation began in space group P-1 with 20 atoms in the primitive cell, and ended within 0.03 Å of the higher symmetry of space group P2_1/m.", "An estimate puts this formula's other structure higher. It rests on a stored DFT result in the DFT code's r²SCAN+D4, shifted by a fit to the scale of the DFT code's r²SCAN+rVV10. Only the shift depends on a structure that a learned potential relaxed."]}, "run_times": {"this_property": ["Drawing of randomly displaced supercells: 2 s on 4 vCPUs (AMD EPYC).", "r²SCAN+rVV10 single point, 74 runs: from 6 s (60 atoms, 4 k-points) to 28 s (100 atoms, 2×2×2 k-mesh) on 16 vCPUs (AMD EPYC), summing to 17 min.", "r²SCAN DFPT permittivity and Born charges with their ground state (20 atoms, 36 k-points, further k-points of its own for the field's response): 25 s on 16 vCPUs (AMD EPYC).", "phono3py and FourPhonon, phonon Boltzmann transport with three-phonon scattering and randomly sampled four-phonon processes, after a fit of force constants to given forces (20 atoms, 343 three-phonon q-points): 5.8 min on 16 vCPUs (AMD EPYC).", "Together these used 6.1 vCPU-hours."]}}